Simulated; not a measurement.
{"formula": "Nb3Fe8In", "space_group": "P3m1", "property": "magnetocrystalline anisotropy and orbital moments", "method": {"name": "r²SCAN with spin–orbit coupling, in the projected form, by second variation, summed by tetrahedra, without the spins' canting", "program": "dft", "known_error": "On 20 ferromagnetic metals in our tests, given their measured structures and orders, it had the measured easy direction for 16 and the anisotropy constant within a factor of two for 10, but another order can reverse its sign. r²SCAN has no unique form for spins that can tilt. On 60 random magnets with small cells, in the DFT code but with smearing, older PAW data and coarser k-meshes, the spin–orbit part in its multicollinear form, which we trust less, differed from the projected form's by a median of 21%, and had the other sign for 6."}, "notes": ["The anisotropy is for 0 K, and includes the dipolar energy. We haven't tested the orbital moments against measurements.", "An element's sites are numbered as they come in the structure.", "The remaining notes are on the crystal's structure and ground state.", "r²SCAN puts the magnetic metals Cr, Fe and Co too low in energy beside many of their compounds, so one that has been made can seem unstable, most of all where that element is among its competing phases.", "r²SCAN can give a metal moments that are too large, or that the real one lacks, and can choose the wrong order."], "structure": {"cell": {"a": 4.903, "c": 7.975}, "sites": [["Nb", "1a", 0, 0, 0], ["Nb", "1a", 0, 0, 0.3797], ["Nb", "1b", "1/3", "2/3", 0.4935], ["Fe", "1c", "2/3", "1/3", 0.4366], ["Fe", "1c", "2/3", "1/3", 0.9362], ["Fe", "3d", 0.498, 0.502, 0.19], ["Fe", "3d", 0.8347, 0.1653, 0.6838], ["In", "1b", "1/3", "2/3", 0.8741]], "relaxed_in": "r²SCAN", "starting_structure": "a calculated one from the Alexandria database"}, "values": {"anisotropy_constant_MJ_per_m3": -0.12, "anisotropy_energy_meV_per_magnetic_atom": -0.015, "easy_plane_at_right_angles_to": "c", "direction_is_clear_of_the_k_point_error": true, "field_that_turns_it_out_of_the_plane_T": 0.25, "spin_magnetisation_T": 1.18, "orbital_moments_μB": {"spins along c": {"Nb1": -0.023, "Nb2": 0.003, "Nb3": -0.011, "Fe1": 0.042, "Fe2": 0.054, "Fe3": 0.047, "Fe4": 0.049}, "spins along a": {"Nb1": -0.023, "Nb2": -0.003, "Nb3": -0.012, "Fe1": 0.044, "Fe2": 0.052, "Fe3": 0.048, "Fe4": 0.049}}}, "ground_state": {"method": "r²SCAN", "program": "dft", "energy_above_hull_meV_per_atom": 25, "magnetic_order": "ferrimagnetic"}, "notes_on_the_results": {"notes": ["Spin–orbit coupling is added to the collinear state by second variation. In r²SCAN the spin moments within atomic spheres are Nb1 −0.86, Nb2 −0.35, Nb3 −0.54, Fe1 2.53, Fe2 2.58, Fe3 2.52, Fe4 2.53, In −0.07 μB. The magnetic atoms are taken to be those of Fe1, Fe2, Fe3 and Fe4.", "The spins lie in the plane at right angles to c. Along c they cost 0.0152 meV per magnetic atom more, so K = −0.118 MJ/m³, to within about 0.039 from the k-points and how they are summed.", "In meV per magnetic atom, the energy along a less that along c is made of −0.0163 from spin–orbit coupling in second variation with smearing, −0.0001 from removing the smearing and +0.0012 from the dipolar fields between the atoms (without a sample's shape). Half the change in each element's spin–orbit energy is Nb −0.0167, Fe −0.0003, In −0.0001. That splits what two elements cause together equally between them, and would add up to the first part if second order were exact.", "Orbital moments are means over a site's atoms, projected on orthogonalised (Löwdin) atomic orbitals, in second variation, and positive where parallel to the atom's spin.", "As a magnet it has no easy axis, and so no magnetic hardness.", "The dipolar part is summed over the spin density of the run without spin–orbit coupling. It leaves out each atom's field on itself, taking an atom to be all the points that lie nearest to it.", "In its projected form, r²SCAN sees the spin density only along the direction that is being tested, so a tilt of the spins away from that direction has no exchange field. Symmetry lets the spins cant when they lie along some of these directions. The projected form leaves out the energy of that canting, which can exceed the whole anisotropy, and reverse its sign.", "The finest k-mesh has 2,304 points. The directions' energies are summed on it by tetrahedra, which have no smearing but converge more slowly with the k-mesh. The density, the spin and orbital moments and the elements' shares have a Gaussian smearing of 0.1 eV. The PAW data and the cutoff, of 561 eV, are the defaults of the DFT code."]}, "run_times": {"this_property": ["r²SCAN single point (12 atoms, 288 k-points, spin-polarised): 47 s on 4 vCPUs (Intel Xeon).", "NumPy and SciPy, dipolar sum over the spin density: 7 s on 4 vCPUs (Intel Xeon).", "r²SCAN single point with force-theorem magnetic anisotropy, continued from the converged state (12 atoms, 288 k-points, 2,304-point k-mesh for the non-self-consistent bands, spin-polarised): 9.4 min on 4 vCPUs (Intel Xeon).", "Together these used 41 vCPU-minutes."]}}